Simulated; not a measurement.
{"formula": "Sc3In", "space_group": "P6_3/mmc", "property": "sound speeds, the Debye temperature, and rough estimates of the thermal conductivity", "method": {"name": "Christoffel's equation for sound, starting from the crystal as relaxed in r²SCAN", "program": "dft", "run_in": "r²SCAN", "by_quantity": ["Debye temperature, longitudinal speed of sound, transverse speed of sound: r²SCAN, from the elastic constants"], "in_general": "The elastic constants, from strained cells in the ground state's own method, give the speeds and the Debye temperature. Cahill's model gives the conductivity of a glass, and Slack's formula a rough one for the crystal, with no scattering calculated and the anharmonicity guessed from Poisson's ratio. In our test on 51 measured crystals, with r²SCAN's elastic constants, Slack's was typically off by a factor of 2.6, either way. The ground state's own program gives the stresses. Our own scripts fit the elastic constants to them, and apply the published formulas."}, "values": {"longitudinal_sound_speed_of_a_polycrystal_in_km/s": 5.27, "shear_sound_speed_of_a_polycrystal_in_km/s": 3.09, "Debye_mean_of_the_sound_speeds_in_km/s": 3.42, "highest_sound_speed_in_any_direction_in_km/s": 5.47, "lowest_sound_speed_in_any_direction_in_km/s": 2.86, "acoustic_impedance_of_a_polycrystal_in_MRayl": 23.6, "Debye_temperature_from_the_elastic_constants_in_K": 357, "least_lattice_thermal_conductivity_at_300_K_by_Cahill's_model_in_W/(m_K)": 0.72, "lattice_thermal_conductivity_at_300_K_by_Slack's_formula_in_W/(m_K)": null}, "structure": {"cell": {"a": 6.402, "c": 5.215}, "sites": [["Sc", "6h", 0.8307, 0.6614, 0.25], ["In", "2c", "1/3", "2/3", 0.25]], "relaxed_in": "r²SCAN", "starting_structure": "a measured one from the Crystallography Open Database"}, "notes_on_the_results": {"notes": ["Sound, from the elastic constants by the DFT code's r²SCAN: in a polycrystal 5.27 km/s lengthwise and 3.09 in shear, from a bulk modulus of 67.5 GPa, a shear modulus of 42.7 GPa and a density of 4.48 g/cm³. Its acoustic impedance is 23.6 MRayl.", "The three waves' speeds in km/s are 5.17, 3.22 and 2.86 along a; 5.47, 3.22 and 3.22 along c. Over all directions they range from 2.86 to 5.47.", "Debye temperature: 357 K, from a mean speed of 3.42 km/s, which is over the single crystal's directions and weights the slowest waves most.", "Cahill's model gives 0.72 W/(m K) at 300 K for the conductivity that its lattice would have as a glass, which is roughly the least that it could have.", "In r²SCAN it is a metal, whose electrons carry and scatter heat, so Slack's estimate is left out."]}, "run_times": {"this_calculation": ["r²SCAN relaxation in a fixed cell for the elastic constants, 2 runs (8 atoms, 1,573 k-points, spin-polarised): 75 s (1 step) and 4.3 min (3 steps) on 4 vCPUs.", "r²SCAN relaxation in a fixed cell for the elastic constants, 2 runs (8 atoms, 1,573 k-points, spin-polarised): 13 s (3 steps) and 75 s (4 steps) on one H100 GPU.", "r²SCAN relaxation in a fixed cell for the elastic constants (8 atoms, 1,573 k-points, spin-polarised, 4 steps): 6.3 min on 16 vCPUs (Intel Xeon).", "Together these used 2.1 vCPU-hours and 88 s of an H100."]}}